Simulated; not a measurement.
{"formula": "In2NCl2", "space_group": "C2/m", "property": "orbital make-up of the electronic states", "method": {"name": "r²SCAN+rVV10, with Löwdin's projections of the states", "program": "our DFT code", "known_error": "In our tests on 61 crystals, our DFT code and VASP agreed within 0.05 eV on a centre and 1 point on a share nine times in ten, but another choice of orbitals often changes a share by 10 to 60% of itself, and typically moves a centre by 0.1 eV, or by 0.3 for an early metal's d and 0.7 for a metal's p."}, "notes": ["Our DFT code projects the states on free atoms' orbitals, made orthogonal by Löwdin's method, and our own script averages over energy, so counts and shares are approximate.", "A shell's centre is the mean energy of the middle 80% of its filled states, over all its element's atoms, and its marks are the means around their 10% and 90% points. Its count includes its share of the bonds, so a formally empty shell has one too.", "What a shell has below the lowest energy that is counted, as in the 2s bands of N, O and F, is left out, so its count can be short.", "Energies are from the valence-band top, and states are counted down to −12 eV, or −17 for In 5s. A shell may have gaps between its marks, so its centre is a mean and needn't be a level. Weight in a distant band can pull a mark far out, and the centre too.", "The shares of the highest filled and the lowest empty state are means over any states that are degenerate with them. Those within 0.3 eV can differ, since a flatter band nearby can outweigh that state.", "The rest of the states lies in shells that aren't named, such as most elements' outer s, or in no orbital, as between the atoms.", "These states are calculated without spin–orbit coupling, which would split In 5p.", "The remaining notes are on the crystal's structure and ground state.", "The gap in r²SCAN+rVV10 is typically 20 to 30% too narrow, by our tests."], "caution": "The crystal's structure or ground state is in some doubt; see the notes after the results.", "values": {"filled_shells": {"In 5s": {"electrons_per_atom": 1.6, "centre_eV": -3.54, "lower_mark_eV": -6.3, "upper_mark_eV": -0.6}, "In 5p": {"electrons_per_atom": 0.9, "centre_eV": -3.44, "lower_mark_eV": -6.0, "upper_mark_eV": -0.7}, "N 2p": {"electrons_per_atom": 3.0, "centre_eV": -7.03, "lower_mark_eV": -8.8, "upper_mark_eV": -5.8}, "Cl 3p": {"electrons_per_atom": 5.4, "centre_eV": -3.61, "lower_mark_eV": -5.5, "upper_mark_eV": -2.1}}, "shares_within_0.3_eV_of_the_valence_band_top_percent": {"In 5s": 49, "Cl 3p": 24, "In 5p": 22, "N 2p": 1, "the rest": 3}, "shares_within_0.3_eV_of_the_conduction_band_bottom_percent": {"In 5p": 80, "Cl 3p": 7, "N 2p": 2, "In 5s": 2, "the rest": 10}, "shares_of_the_highest_filled_state_percent": {"In 5s": 52, "Cl 3p": 24, "In 5p": 20, "N 2p": 1, "the rest": 3}, "shares_of_the_lowest_empty_state_percent": {"In 5p": 83, "Cl 3p": 7, "the rest": 9}}, "structure": {"cell": {"a": 17.684, "b": 3.896, "c": 8.013, "beta": 99.98}, "sites": [["In", "4i", 0.0923, 0, 0.179], ["In", "4i", 0.2729, 0, 0.1783], ["N", "4i", 0.4773, 0, 0.5386], ["Cl", "4i", 0.1764, 0, 0.6044], ["Cl", "4i", 0.4129, 0, 0.0883]], "relaxed_in": "r²SCAN+rVV10", "starting_structure": "a calculated one from the Alexandria database"}, "ground_state": {"method": "r²SCAN+rVV10", "program": "our DFT code", "energy_above_hull_meV_per_atom": 97, "magnetic_order": "none"}, "notes_on_the_results": {"notes": ["The remaining notes are on the crystal's structure and ground state.", "The crystal's relaxation began in space group P-1 with 10 atoms in the primitive cell, and ended within 0.03 Å of the higher symmetry of space group C2/m.", "Started from a learned potential's guess instead, DFT relaxes the crystal into another form, with space group C2/m and 26.79 Å³ per atom, which is 4 meV per atom lower."]}, "run_times": {"this_property": ["Our DFT code, r²SCAN+rVV10 single point with density of states (10 atoms, 84 k-points, 735-point k-mesh for the density of states): 2.2 min on 16 vCPUs (Intel Xeon)."]}}